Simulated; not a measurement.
{"film": "amorphous Ga₂O₃", "defect": "a proton", "series": "Protons in whole cells of amorphous In–Ga–Zn oxides, from film to film", "method": "Plane-wave PAW DFT in our DFT code, at the one k-point (¼, ¼, ¼) and at the film's own fixed lattice. r²SCAN found the structures, with the middle of a smooth cutoff at 330 eV in the searches and then at 540 eV. HSE06, DD-PBE0 and HISS are single points at those structures, at 510 eV. DD-PBE0 has 1/ε∞ = 0.307 of exact exchange, by the film's calculated ε∞, and HISS is a double range-separated hybrid. An even number of electrons was relaxed without spin, and then tested for a lower magnetic state in r²SCAN, but not in the hybrids. \"HSE06, relaxed\" has each structure converged again in HSE06. The search alone was at the k-point (½, ½, ½). A site is named by the metals about its O in the perfect film. The proton was relaxed from three starts on every O, and from more on the lower ones, with no anneal of the film. The hydride was relaxed in holes throughout the cell, and again about the lowest. A minimum or a hop wasn't kept if its atoms that move over 0.5 Å are 20 or more, and form a chain across the cell, and so join their own images. A glass can relax for good when it's disturbed. So at low or limiting minima the defect was undone and the film relaxed, and any gain of over 0.05 eV was added back there, and at each minimum that is nearer to that film than to the first. That test can miss a gain, so a low site may still owe some of its depth to one. It can also find a gain that a form hadn't taken, which puts that form too high. At −1, H was also searched throughout the cell as a hydroxyl beside two electrons that metals trap, mostly by drawing two metals together as the O between them made way. That search was at (¼, ¼, ¼), and passed over any form whose undoing left the glass itself lower. Each such form has its own correction for images. It had no hops, so how fast it arises is unknown. The table's energies are r²SCAN single points at 540 eV on the search's structures. An O's lowest minimum may also be one that the search for hops came upon, and the low sites were searched hardest. The cell's lowest were relaxed again at 540 eV. A linear fit of ours, of the hybrids' energies to interatomic distances, then picked any further minima of charge +1 that a hybrid might put under the lowest, and up to three of those were converged too. One was passed over if it lay in another relaxed film, or if its own or a neighbour's undoing showed a gain in r²SCAN, or by that fit one of over half its depth in a hybrid. No value is the fit's. A formation energy has the Fermi level at the same method's conduction edge, with the atoms at rest, counts O from ½O₂ and H from ½H₂, and has Kumagai and Oba's correction for a charge's images, as the mean over the cell's converged structures at that charge. The level is the Fermi level at which the lowest forms that were found at the two charges tie, wherever they lie in the cell. It's counted from that edge, so one in the gap is negative. Lengths, charges and harmonic wavenumbers are r²SCAN's. In, Ga and Zn count as bonded to O within 2.65, 2.35 and 2.5 Å, and to H within 2.45, 2.2 and 2.25. A bond to O is broken or made if it passes that by 0.15 Å on both sides.", "film's_making": "The film is modelled by 8 cubic, periodic and stoichiometric cells of 180 atoms, with no surface and no hydrogen of their own. A learned potential cooled each from a melt, at 10 K/ps from 1,900 to 700 K, at no pressure. r²SCAN relaxed the cells to zero pressure, though a cube keeps a shear stress of about 1 GPa, and aged them: it put a vacancy (neutral, and +2) or a proton at each O, or a hydride beside each metal atom, relaxed, undid that and relaxed again, and kept any form that was over 0.04 eV lower with no O–O or metal–metal bond. A wider search can still find lower ones. A sputtered or ALD film isn't made so, and its structure may differ.", "known_errors": "In six cells of different compositions, r²SCAN's search for the proton went on with more starts at every O and about 70% more hops, which lowered the lowest site in one, by 0.06 eV. An anneal by a learned potential, of 32 ps at up to 900 K, then led to a deeper site in two, by 0.12 and 0.18 eV (9 and 15% of the long-range barrier), or in all six, by up to 0.5, if changes that span the cell count. None of those cells was of lowered density. Some of a site's depth in a hybrid may be a gain of the film's that r²SCAN lacks. The remaining tests were of defects at single sites in such films. Forms in five compositions were relaxed again in cells eight times as large, in r²SCAN at the lower cutoff and with no new search. Some bare vacancies then gave their electrons to the band, and fell by 0.4 to 1.5 eV (30% of r²SCAN's gap or more), so the small cell can hold forms that a film wouldn't. They were all three neutral ones whose filled level lay within 0.3 eV of the conduction edge, three of 13 from there to 0.7, and seven of nine at +1 within 0.6, but none of 13 deeper forms. With electrons kept at the defect, 39 levels moved by 0.05 eV (root mean square; 4% of that gap), and 81 formation energies by 0.06, but 20 others, in which more than five atoms move over 0.5 Å, by 0.18 (15%). At the same structures, 16 r²SCAN levels differed in VASP by 0.04 eV, and 40 formation energies by 0.07 (root mean squares; 3 and 5% of the gap). From each method's conduction edge, 29 levels lay on average 0.57 eV higher in r²SCAN than in the RPA with G₀W₀'s edge, and 0.40 higher in HSE06 (19 and 14% of G₀W₀'s gap). DD-PBE0's and HISS's differed from the RPA's by 2 and 5% of it (root mean squares), though their gaps are 17% wider. Those tests were made before the hydroxyl was searched at −1. With about twice the starts its energy stayed within 0.05 eV at 17 of 24 sites, fell at six, by up to 0.3 eV (about 25% of r²SCAN's gap), and rose at one, by 0.4. A site then also starts from the whole cell's other minima, which lowered about one in eight, by a median of 0.3 eV and up to 1.2. Others may be missed by as much. In cells eight times as large, 20 forms with two electrons trapped beside one H were relaxed again too. Five of the nine whose filled level lay over r²SCAN's conduction edge or within 0.3 eV of it gave them to the band, but none of 11 deeper ones. With their electrons kept, their levels moved by 0.05 eV (root mean square; 3% of r²SCAN's gap). With the hydroxyl, 13 r²SCAN levels differed in VASP by 0.02 eV (2% of the gap), and 11 lay on average 0.57 eV over the RPA's, HSE06's 0.36 over, DD-PBE0's 0.04 under and HISS's 0.06 over (19, 12, 1 and 2% of G₀W₀'s gap). The correction for images puts its whole charge at the H, which by a model of two point charges lowers its level by about 0.02 eV.", "lab_check": "We found no measured thermodynamic level or formation energy of this defect in an amorphous film, so those and their trends with composition are unchecked. r²SCAN and HSE06 make H a shallow donor in crystalline ZnO, In₂O₃ and β-Ga₂O₃, as H or muonium is observed to be, while DD-PBE0 and HISS put its (+1/−1) level 0.3 eV under β-Ga₂O₃'s conduction edge. In dense amorphous InGaZnO₄ each method makes the lowest H⁺ stabler than the lowest H⁻ up to the conduction edge, in all eight cells, and in HSE06 no neutral atom was stable at any of 58 sites, as measured carriers and muons imply. A hydroxyl beside two trapped electrons, which was searched after that check, is stabler than the cell's lowest H⁺ at the edge in one of them in DD-PBE0 and HISS, and in none in r²SCAN or HSE06. With no bar set, H⁻'s filled level there (at the 50 or so sites where it stood out from the valence band) was on average 27% shallower in HSE06 than a measured state that grows with H but may be OH's, and 3 to 6% deeper in HISS and DD-PBE0. Five of hydrogen's harmonic wavenumbers in crystalline ZnO and In₂O₃ were 5.3% from measured ones in r²SCAN (root mean square, with the stretches' anharmonicity taken out), which just misses our bar of 5%. HSE06's gap of amorphous InGaZnO₄ is 21% under measured ones, and DD-PBE0's and HISS's are 8 to 9% over.", "cell": {"name": "cell 2", "atoms": "Ga72 O108", "side_Å": 12.88, "film's_density_g/cm³": 5.26, "defects_per_cm³": "5e+20"}, "table_in_r²SCAN": {"columns": "the O and its metals; and at its lowest minimum, H's distances to that O and to the next in Å, the furthest move of an atom of the film in Å, and the energy. Energies are in eV, over the table's lowest.", "rows": ["72 Ga2 1.015 1.63 0.5 0.29", "73 Ga3 0.981 1.88 0.5 0.55", "74 Ga3 1.000 1.83 0.9 0.86", "75 Ga3 1.004 1.74 0.3 1.06", "76 Ga2 0.970 2.26 0.7 0.06", "77 Ga3 0.978 2.20 1.0 0.70", "78 Ga4 0.972 2.06 0.8 0.57", "79 Ga3 0.965 2.18 1.2 0.52", "80 Ga3 0.979 2.23 1.0 0.50", "81 Ga3 0.991 1.84 0.3 0.89", "82 Ga3 0.990 1.86 0.3 0.73", "83 Ga4 0.999 1.76 1.9 0.70", "84 Ga3 1.007 1.73 0.3 1.05", "85 Ga3 0.973 1.97 0.3 0.14", "86 Ga3 0.984 2.02 0.6 1.43", "87 Ga3 0.970 2.39 0.7 0.50", "88 Ga3 0.973 2.04 0.8 0.82", "89 Ga4 0.967 2.24 1.1 0.73", "90 Ga3 1.028 1.55 0.7 0.40", "91 Ga3 0.974 2.14 0.5 0.17", "92 Ga3 0.999 1.72 1.4 0.67", "93 Ga4 0.977 2.27 1.1 0.98", "94 Ga3 0.969 2.68 0.7 1.05", "95 Ga3 0.980 2.08 1.6 0.49", "96 Ga3 0.970 2.31 0.7 0.69", "97 Ga3 0.991 2.09 0.3 1.47", "98 Ga3 0.981 2.00 0.7 1.58", "99 Ga3 0.974 2.24 1.2 1.04", "100 Ga3 1.033 1.51 0.2 0.53", "101 Ga4 1.016 1.45 0.6 0.91", "102 Ga3 0.997 1.76 0.7 0.31", "103 Ga3 1.027 1.57 0.8 0.75", "104 Ga3 0.981 2.14 1.0 0.70", "105 Ga3 0.980 1.92 0.6 0.96", "106 Ga3 1.007 1.54 0.5 0.58", "107 Ga3 0.978 1.94 0.5 0.64", "108 Ga3 0.989 2.00 0.7 0.67", "109 Ga3 0.970 2.31 0.8 0.56", "110 Ga4 1.007 1.53 0.7 1.34", "111 Ga3 0.968 2.16 0.6 0.84", "112 Ga3 0.986 1.73 0.2 1.39", "113 Ga3 0.990 1.86 0.6 0.44", "114 Ga4 0.991 1.65 0.5 1.11", "115 Ga3 0.971 2.15 0.3 0.17", "116 Ga3 0.983 2.35 0.3 1.11", "117 Ga3 0.969 2.61 0.3 1.27", "118 Ga3 0.979 2.35 0.6 0.72", "119 Ga4 0.993 1.70 0.3 0.44", "120 Ga4 0.968 2.05 0.7 1.49", "121 Ga3 0.987 1.77 0.7 0.71", "122 Ga3 0.989 1.68 0.9 0.68", "124 Ga3 0.970 2.24 0.7 0.92", "125 Ga3 0.974 2.45 0.7 0.92", "126 Ga3 0.992 1.75 0.4 1.08", "127 Ga4 0.974 2.04 0.4 0.74", "128 Ga3 0.977 2.05 0.5 1.01", "129 Ga3 1.005 1.69 0.8 0.62", "130 Ga3 0.972 2.14 0.3 0.91", "131 Ga3 0.975 1.73 1.3 0.00", "132 Ga3 1.005 1.69 0.6 0.96", "133 Ga3 0.981 2.10 0.6 1.23", "134 Ga3 0.996 1.60 0.8 0.59", "135 Ga3 0.977 1.87 1.2 1.28", "136 Ga3 0.967 2.30 0.2 1.36", "137 Ga3 0.968 2.26 1.4 0.42", "138 Ga3 0.970 2.37 0.7 0.57", "139 Ga3 0.983 1.79 0.5 0.65", "140 Ga4 0.980 1.91 1.1 0.38", "141 Ga3 0.971 2.58 0.8 0.99", "142 Ga3 0.995 1.63 0.9 0.87", "143 Ga4 1.022 1.46 1.0 1.02", "144 Ga3 0.983 1.96 0.8 1.01", "145 Ga3 1.002 1.73 1.1 0.36", "146 Ga3 0.979 2.04 0.2 1.38", "147 Ga3 0.975 2.03 0.7 0.91", "148 Ga3 0.970 2.55 0.1 1.51", "149 Ga3 0.969 2.42 0.7 0.58", "150 Ga3 0.975 2.09 0.8 1.09", "151 Ga3 0.972 2.40 0.7 0.52", "152 Ga3 0.974 2.30 0.6 0.77", "153 Ga3 1.013 1.64 0.7 0.95", "154 Ga3 0.969 2.74 0.7 0.32", "155 Ga3 0.998 1.72 0.7 0.92", "156 Ga2 1.022 1.50 0.3 0.35", "157 Ga3 1.049 1.50 0.7 0.75", "158 Ga3 0.983 1.91 0.8 0.65", "159 Ga3 1.002 1.59 1.0 0.31", "160 Ga3 0.983 1.91 0.7 0.63", "161 Ga3 0.976 2.00 0.7 0.99", "162 Ga3 0.994 1.69 0.6 0.70", "163 Ga3 0.976 2.14 0.2 0.97", "164 Ga3 0.996 1.84 0.5 1.09", "165 Ga3 1.025 1.49 0.7 0.35", "166 Ga3 1.046 1.45 0.5 1.41", "167 Ga3 0.980 1.87 0.3 0.65", "168 Ga3 0.983 2.01 0.9 1.48", "169 Ga3 1.012 1.59 0.7 0.30", "170 Ga3 0.978 2.00 0.7 0.28", "171 Ga3 1.008 1.72 0.7 1.10", "172 Ga3 1.018 1.60 0.7 0.99", "173 Ga3 0.968 2.20 1.1 0.35", "174 Ga3 1.026 1.54 0.7 0.90", "175 Ga3 1.009 1.75 0.6 1.11", "176 Ga3 0.979 2.07 0.7 0.73", "177 Ga3 0.977 2.08 0.7 0.94", "178 Ga3 1.000 1.64 0.4 1.25", "179 Ga3 0.985 1.79 1.0 1.09"], "mean_eV": 0.8, "standard_deviation_eV": 0.36, "mean_by_metals_eV": {"Ga2": "0.23 at 3 sites", "Ga3": "0.81 at 92 sites", "Ga4": "0.87 at 12 sites"}}, "O_on_which_no_minimum_was_kept": {"Ga3": 1}, "cell's_gap_eV": {"r²SCAN": 2.5, "HSE06": 3.67, "DD-PBE0": 4.98, "HISS": 4.73, "HSE06, relaxed": 3.7}, "lowest_at_charge_+1": [{"site": "O 131 (Ga3)", "its_metals_in_the_perfect_film_(and_how_many_O_each_has)": "Ga at 1.87 Å (4 O), Ga at 1.88 Å (5 O), Ga at 1.88 Å (4 O)", "hydrogen_is": "a hydroxyl", "hydrogen": [{"nearest_O_Å": 0.975, "next_O_Å": 1.73, "between_those_O_Å": 2.65, "nearest_O's_metals": "Ga at 1.87 Å (4 O), Ga at 1.91 Å (5 O)", "Bader_charge_e": 0.63}], "H's_wavenumbers_cm⁻¹": [3482, 1149, 752], "film's_change": {"furthest_move": "Ga by 1.30 Å", "move_over_0.5_Å": "1 Ga and 1 O", "bonds_broken": "1 Ga–O", "bonds_made": "2 Ga–O"}, "atoms_within_3.5_Å_xyz": "H 0.00 0.00 0.00; O 0.62 0.58 0.47; O -0.93 -0.56 -1.35; Ga -0.01 2.34 0.60; O 1.97 -1.23 -0.73; Ga 0.66 -1.33 -2.05; Ga 2.51 0.54 0.18; O -1.69 2.01 -0.11; O 0.53 -2.17 1.74; Ga -2.00 1.06 -1.73; O -1.52 -0.23 2.50; Ga -2.22 -1.84 -0.88; Ga 1.92 -2.55 0.58; Ga -0.12 -1.20 3.14; O 2.23 2.07 1.42", "formation_energy_eV": {"r²SCAN": -0.3, "HSE06": -0.04, "DD-PBE0": 0.5, "HISS": 0.38, "HSE06, relaxed": -0.01}}, {"site": "O 76 (Ga2)", "its_metals_in_the_perfect_film_(and_how_many_O_each_has)": "Ga at 1.78 Å (5 O), Ga at 1.78 Å (4 O)", "hydrogen_is": "a hydroxyl", "hydrogen": [{"nearest_O_Å": 0.969, "next_O_Å": 2.25, "between_those_O_Å": 2.65, "nearest_O's_metals": "Ga at 1.86 Å (5 O), Ga at 1.95 Å (5 O)", "Bader_charge_e": 0.6}], "H's_wavenumbers_cm⁻¹": [3680, 1042, 617], "film's_change": {"furthest_move": "O by 0.66 Å", "move_over_0.5_Å": "1 O", "bonds_made": "1 Ga–O"}, "atoms_within_3.5_Å_xyz": "H 0.00 0.00 0.00; O -0.24 -0.49 0.80; O -1.76 -0.29 -1.36; O 0.82 0.25 -2.10; Ga -1.99 -1.17 0.24; Ga 1.33 -1.20 1.49; O 2.49 0.00 0.47; Ga 0.42 2.00 -1.87; Ga -0.43 -1.10 -2.58; O -0.50 -2.51 -1.41; O -1.33 2.28 -1.57; O 1.61 2.68 -0.55; Ga 2.47 1.83 0.88; O -3.05 -0.10 1.44; O 1.79 -2.83 0.52", "formation_energy_eV": {"r²SCAN": -0.24, "HSE06": 0.02, "DD-PBE0": 0.54, "HISS": 0.43, "HSE06, relaxed": 0.05}}], "lowest_H⁻_at_charge_−1,_from_163_starts": [{"hydrogen_is": "H on metal", "hydrogen": [{"nearest_O_Å": 2.57, "its_metals": "Ga at 1.54 Å (3 O)", "Bader_charge_e": -0.38}], "H's_wavenumbers_cm⁻¹": [2025, 686, 605], "film's_change": {"furthest_move": "Ga by 0.96 Å", "move_over_0.5_Å": "1 Ga", "bonds_broken": "1 Ga–O"}, "atoms_within_3.5_Å_xyz": "H 0.00 0.00 0.00; Ga 1.04 -0.87 -0.74; O -2.31 -0.93 0.64; O 1.44 0.31 -2.20; Ga -0.23 1.29 -2.33; O -0.87 1.96 1.64; O 2.40 -1.46 0.37; O -1.68 0.18 -2.33; Ga -2.34 0.67 1.62; O 0.62 -2.45 -1.61; O -2.58 1.55 -0.06; O -0.01 -2.85 0.99; Ga -2.97 -0.15 -1.00; O -0.14 2.85 -1.35; Ga -1.15 3.15 0.25; Ga -1.85 -2.57 1.45", "formation_energy_eV": {"r²SCAN": -0.07, "HSE06": -0.25, "DD-PBE0": -0.78, "HISS": -0.64, "HSE06, relaxed": -0.27}}, {"hydrogen_is": "H on metal", "hydrogen": [{"nearest_O_Å": 2.454, "its_metals": "Ga at 1.55 Å (4 O)", "Bader_charge_e": -0.41}], "H's_wavenumbers_cm⁻¹": [1998, 777, 626], "film's_change": {"furthest_move": "O by 0.54 Å", "move_over_0.5_Å": "1 O"}, "atoms_within_3.5_Å_xyz": "H 0.00 0.00 0.00; Ga 0.15 0.65 1.39; O 1.26 0.24 -2.09; Ga -0.42 -0.35 -2.44; O -2.37 -0.86 0.72; O 1.82 -0.27 1.88; O -1.50 1.85 1.19; O -0.99 -1.88 -1.63; O 1.03 2.28 1.49; O -0.77 -0.23 2.89; Ga 1.84 2.00 -1.28; O 0.20 2.76 -1.25; O -1.80 0.94 -2.43; O -0.24 -2.69 1.71; Ga -3.00 0.89 0.78; Ga 1.28 -1.92 2.37; Ga 2.82 -0.77 -1.59; O 3.16 0.89 -0.61; Ga -0.76 3.25 0.29; Ga -1.80 -1.85 2.24; Ga -2.75 -1.96 -0.67", "formation_energy_eV": {"r²SCAN": 0.69, "HSE06": 0.5, "DD-PBE0": -0.04, "HISS": 0.1, "HSE06, relaxed": 0.47}}], "level_(+1/−1)_with_H⁻_alone_at_−1,_from_the_conduction_edge_eV": {"r²SCAN": 0.12, "HSE06": -0.11, "DD-PBE0": -0.64, "HISS": -0.51, "HSE06, relaxed": -0.13}, "methods_agree_on_its_sign": false, "lowest_hydroxyls_beside_two_trapped_electrons_at_charge_−1,_from_332_starts": [{"hydrogen_is": "a hydroxyl", "hydrogen": [{"nearest_O_Å": 0.978, "next_O_Å": 1.8, "between_those_O_Å": 2.77, "nearest_O's_metals": "Ga at 1.85 Å (4 O), Ga at 2.10 Å (5 O)", "Bader_charge_e": 0.61}], "trapped_electrons": {"of_the_highest_filled_level": "Ga with 3 O has 25% (and gains 0.75 e), Ga with 4 O has 19% (and gains 0.51 e)", "closest_of_those_metals": "Ga–Ga at 2.51 Å, against 3.49 in the perfect film"}, "H's_wavenumbers_cm⁻¹": [3438, 1065, 842], "film's_change": {"furthest_move": "O by 2.59 Å", "move_over_0.5_Å": "4 O and 3 Ga", "bonds_broken": "5 Ga–O", "bonds_made": "3 Ga–O"}, "atoms_within_3.5_Å_xyz": "H 0.00 0.00 0.00; O 0.77 0.43 -0.42; O -1.59 -0.71 0.46; Ga 2.03 -0.78 -1.06; O -1.82 1.74 -0.15; Ga -2.24 -0.01 -1.22; Ga 0.56 1.39 -2.28; O -1.00 0.39 -2.54; Ga -2.17 0.90 1.47; O 0.76 -2.58 0.72; Ga -1.10 -2.39 1.21; O -0.90 0.74 2.82; O 1.40 -2.28 -1.89; Ga -0.34 3.34 0.22; O 2.33 0.48 -2.40; O 0.57 3.07 -1.49; O 3.24 -1.31 0.17", "formation_energy_eV": {"r²SCAN": 0.31, "HSE06": 0.05, "DD-PBE0": -0.44, "HISS": -0.2, "HSE06, relaxed": 0.02}, "notes": ["The film doesn't go back once this form is undone, but in r²SCAN stays 1.38 eV over where it began, which could hide a gain of its own."]}, {"hydrogen_is": "a hydroxyl", "hydrogen": [{"nearest_O_Å": 0.978, "next_O_Å": 1.75, "between_those_O_Å": 2.64, "nearest_O's_metals": "Ga at 1.85 Å (4 O), Ga at 2.03 Å (5 O)", "Bader_charge_e": 0.63}], "trapped_electrons": {"of_the_highest_filled_level": "Ga with 4 O has 20% (and gains 0.61 e), Ga with 4 O has 19% (and gains 0.59 e)", "closest_of_those_metals": "Ga–Ga at 2.63 Å, against 3.42 in the perfect film"}, "H's_wavenumbers_cm⁻¹": [3436, 976, 681], "film's_change": {"furthest_move": "O by 2.86 Å", "move_over_0.5_Å": "1 O and 1 Ga", "bonds_broken": "5 Ga–O", "bonds_made": "2 Ga–O"}, "atoms_within_3.5_Å_xyz": "H 0.00 0.00 0.00; O 0.02 -0.54 -0.81; O -0.81 1.22 0.96; Ga 1.37 -1.70 -1.33; Ga -0.12 0.42 -2.59; Ga -0.85 2.62 -0.22; Ga -2.60 0.12 0.95; O 0.01 2.13 -1.82; O -2.38 -1.62 0.16; Ga -0.52 1.05 2.82; O -1.69 -0.43 2.63; O 1.65 -0.49 -2.72; O -1.71 -0.55 -2.81; O 2.55 -2.20 -0.06; O 3.23 0.83 -0.61", "formation_energy_eV": {"r²SCAN": 0.6, "HSE06": 0.32, "DD-PBE0": -0.13, "HISS": 0.14, "HSE06, relaxed": 0.29}, "notes": ["The film doesn't go back once this form is undone, but in r²SCAN stays 1.54 eV over where it began, which could hide a gain of its own."]}], "that_level_with_the_lower_of_H⁻_and_a_hydroxyl_beside_two_trapped_electrons_eV": {"r²SCAN": 0.12, "HSE06": -0.11, "DD-PBE0": -0.64, "HISS": -0.51, "HSE06, relaxed": -0.13}, "methods_agree_on_that_one's_sign": false, "notes": ["The defect was undone at 34 minima of charge +1, and the film gained under 0.05 eV at each."], "run_times": ["rough r²SCAN relaxations of a search, in our DFT code, 172 runs (180 to 181 atoms): 128 to 3,910 s each on 4 vCPUs (AMD EPYC, Intel Xeon).", "r²SCAN single points at the search's sites, with the search for lower states, in our DFT code, 5 runs (181 atoms): 43 to 87 s each on one H200.", "r²SCAN relaxation and single point, in our DFT code, 9 runs (181 atoms): 12 to 19 s each on one H200.", "single points in HSE06, DD-PBE0, HISS, with the search for lower states, in our DFT code, 21 runs (180 to 181 atoms): 35 to 73 s each on one H200.", "HSE06 relaxation and single point, in our DFT code, 10 runs (180 to 181 atoms): 19 to 37 s each on one H200.", "r²SCAN relaxation and single point, in our DFT code, 5 runs (180 to 181 atoms): 251 to 888 s each on 8 vCPUs (AMD EPYC, Intel Xeon).", "rough r²SCAN relaxations of a search, in our DFT code (180 atoms): 33 s on 8 vCPUs (AMD EPYC).", "single points in r²SCAN, HSE06, DD-PBE0, HISS, with the search for lower states, in our DFT code (180 atoms): 117 s on one H200.", "single points in HSE06, with the search for lower states, in our DFT code (180 atoms): 35 s on one H200.", "the whole cell's rough r²SCAN force constants, by finite differences, in our DFT code, 18 runs (181 atoms): 116 to 186 s each on one H200.", "r²SCAN saddle search and single point, in our DFT code, 11 runs (181 atoms): 13 to 23 s each on one H200.", "HSE06 saddle search and single point, in our DFT code, 11 runs (181 atoms): 25 to 43 s each on one H200.", "the molecule H₂ in each method, in our DFT code (2 atoms): 47 s on one H200.", "r²SCAN saddle search and single point, in our DFT code (181 atoms): 310 s on 8 vCPUs (Intel Xeon).", "single points in HSE06, DD-PBE0, HISS, with the search for lower states, in our DFT code, 3 runs (181 atoms): 43 to 45 s each on one H100.", "HSE06 saddle search and single point, in our DFT code (181 atoms): 29 s on one H100.", "the whole cell's rough r²SCAN force constants, by finite differences, in our DFT code (181 atoms): 129 s on one H100.", "r²SCAN force constants by finite differences, in our DFT code, 9 runs (181 atoms): 10 to 22 s each on one H200.", "HSE06 relaxation and single point, in our DFT code, 2 runs (181 atoms): 23 s each on one H100.", "r²SCAN force constants by finite differences, in our DFT code, 2 runs (181 atoms): 311 to 788 s each on 8 vCPUs (AMD EPYC, Intel Xeon)."]}